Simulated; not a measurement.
{"formula": "ZrCu2Ga3", "space_group": "Cmmm", "property": "plasma frequency and Fermi velocity", "method": {"name": "r²SCAN", "program": "The DFT code and BoltzTraP2 26.3.1", "known_error": "In our tests on 28 metals, its plasma frequencies missed the measured ones by 13% in the median and were mostly too high, most of all in the magnets Fe and FeSn, at 1.7 and 2.6 times the measured."}, "notes": ["BoltzTraP2 interpolated the bands from 375 irreducible k-points. The sums over the Fermi surface are at 300 K, without spin–orbit coupling. The plasma frequency is Drude's, unscreened. All electrons are taken to have one mean free path λ, which isn't calculated. Correlations that make electrons heavier are left out."], "structure": {"cell": {"a": 3.914, "b": 11.86, "c": 3.93}, "sites": [["Zr", "2a", 0, 0, 0], ["Cu", "4i", 0, 0.3143, 0], ["Ga", "2c", 0.5, 0, 0.5], ["Ga", "4j", 0, 0.1722, 0.5]], "relaxed_in": "r²SCAN", "starting_structure": "a calculated one from the Alexandria database"}, "values": {"plasma_frequency_eV": 5.58, "rms_fermi_velocity_1e5_m_per_s": 7.55, "resistivity_times_mean_free_path_1e-16_ohm_m2": 12.8, "lowest_plasma_frequency_eV": 3.87, "highest_plasma_frequency_eV": 7.05, "resistivity_times_mean_free_path_along_best_axis_1e-16_ohm_m2": 7.78, "resistivity_times_mean_free_path_along_worst_axis_1e-16_ohm_m2": 23.6}, "ground_state": {"method": "r²SCAN", "program": "dft", "energy_above_hull_meV_per_atom": 99, "magnetic_order": "none"}, "notes_on_the_results": {"notes": ["The plasma frequency is 7.05 eV along c, 5.37 along a and 3.87 along b, with a root mean square of 5.58. On their own k-mesh, these sums have 0.32 states per eV and atom at the Fermi level.", "The resistivity times λ is 7.78 × 10⁻¹⁶ Ω m² along c, 15.7 along a and 23.6 along b, with a harmonic mean of 12.8."]}, "run_times": {"this_property": ["r²SCAN single point with band energies, 2 runs (6 atoms, 480 k-points): 29 s (bands at 320 k-points) and 31 s (bands at 149 k-points) on 4 vCPUs (Intel Xeon).", "r²SCAN single point with band energies (6 atoms, 480 k-points, bands at 375 k-points): 7 s on 16 vCPUs (AMD EPYC).", "BoltzTraP2, band interpolation and Boltzmann transport, 2 runs (6 atoms, 3 bands): 9 s (375 irreducible k-points) and 10 s (149 irreducible k-points) on 4 vCPUs (Intel Xeon).", "Together these used 7.1 vCPU-minutes."]}}